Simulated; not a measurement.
{"formula": "K2CrU2Se6", "space_group": "C2/m", "property": "magnetic ground state among collinear orders", "method": {"name": "r²SCAN+rVV10", "program": "dft", "known_error": "On compounds of Ce, Yb and the actinides in our tests, it told rightly whether a magnet has a net moment or is an antiferromagnet in 29 of 41, and gave moments to 30 of 43 that have no magnetic order. Its competing phases and elements may have used any of our builds. Put on one zero, their energies agreed within 0.13 meV per atom in nine of ten, but about one magnetic run in fifty ended in another state."}, "notes": ["The moments are spins alone, and a site's is that within a sphere whose radius is about 0.4 of its atom's shortest bond.", "A label such as Se1 counts that element's sites, in the structure's order.", "The values with spin–orbit coupling rest on a further run, with no atom moved and the spins started along c. All the others leave it out. A small change in an actinide's spin doesn't show that the coupling matters little.", "A partly filled 5f shell has several states in r²SCAN, and a calculation can end in one that is up to 0.1 eV per atom above the lowest, with another gap and another ranking of the magnetic orders.", "The moments on uranium are the spins alone, without the orbital moment, which opposes the spin and is usually as large or larger. The real moments on uranium, and their order, may be quite different, or they may vanish.", "r²SCAN puts the filled 5f levels of uranium too high and the empty ones too low, so the real gap may be much wider than r²SCAN's.", "The ground state's two gaps alone don't show whether spin–orbit coupling has inverted the bands."], "caution": "Some of these results are doubtful; see the notes after them.", "values": {"magnetic_order": "ferromagnetic", "kind_of_order_is_decided_in_this_method": false, "net_moment_μB_per_formula_unit": 8.0, "magnetisation_T": 0.28, "site_moments_μB": {"Cr": 3.15, "U": 2.29, "Se1": -0.08, "Se2": -0.08}, "with_spin_orbit": {"sizes_of_spin_moments_μB": {"Cr": 3.18, "U": 2.14}, "net_spin_moment_μB_per_formula_unit": 7.77}, "without_it_on_the_same_k_points": {"sizes_of_spin_moments_μB": {"Cr": 3.15, "U": 2.29}, "net_spin_moment_μB_per_formula_unit": 8.0}, "list_of_orders": [{"order": "spins opposed in none of the Cr–U pairs at 3.99 Å, none of the U–U pairs at 4.01 Å, none at 4.07 Å and all at 8.01 Å", "energy_meV_per_magnetic_atom": -0.1}, {"order": "parallel spins", "energy_meV_per_magnetic_atom": 0}, {"order": "spins opposed in none of the Cr–U pairs at 3.99 Å, none of the U–U pairs at 4.01 Å, half at 4.07 Å and none at 8.01 Å", "energy_meV_per_magnetic_atom": 24}, {"order": "spins opposed in all of the Cr–U pairs at 3.99 Å, none of the U–U pairs at 4.01 Å, none at 4.07 Å and all at 8.01 Å", "energy_meV_per_magnetic_atom": 47}, {"order": "Cr opposed to U (spins opposed in all of the Cr–U pairs at 3.99 Å, none of the U–U pairs at 4.01 Å, none at 4.07 Å and none at 8.01 Å)", "energy_meV_per_magnetic_atom": 47}]}, "structure": {"cell": {"a": 7.112, "b": 12.001, "c": 8.052, "beta": 107.58}, "sites": [["K", "4g", 0, 0.1726, 0], ["Cr", "2c", 0, 0, 0.5], ["U", "4h", 0, 0.3328, 0.5], ["Se", "4i", 0.2383, 0, 0.3039], ["Se", "8j", 0.2237, 0.1541, 0.7]], "relaxed_in": "r²SCAN+rVV10", "starting_structure": "a calculated one from the Alexandria database"}, "ground_state": {"method": "r²SCAN+rVV10", "program": "dft", "energy_above_hull_meV_per_atom": 59}, "notes_on_the_results": {"notes": ["By their coarse meshes of k-points, the list's energies can be several meV off.", "The magnetic order is undecided, since the lowest states are too close to rank with confidence. One of them has opposed spins and no net moment, and the values are for another.", "This is the lowest state found from 12 collinear starts. The list's distances and energies, per Cr or U atom, are from rougher runs with fewer k-points, on the structure relaxed from parallel spins. With the full k-points, and relaxed only where that promised a gain, the best other state lies 0.2 meV per Cr or U atom higher. The list leaves out further states, from +29 up."]}}